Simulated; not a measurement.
{"formula": "C4H6N6O6", "space_group": "P-1", "property": "effective masses", "method": {"name": "r²SCAN+rVV10 without spin–orbit coupling or phonons, as the bare bands' conductivity masses, averaged over each edge's carriers at 300 K", "program": "The DFT code and BoltzTraP2 26.3.1", "known_error": "We have no test on crystals of molecules or on bands as narrow as its electrons', whose masses depend strongly on the functional, and whose real carriers often hop as small polarons."}, "notes": ["A carrier's mass is the harmonic mean over directions.", "The distance to the next band is the least at one k-point, among the states within 0.1 eV of the edge.", "Coordinates of k are in the reciprocal axes of the conventional cell.", "The remaining notes are on the crystal's structure and ground state.", "In a crystal of molecules, the gap in r²SCAN+rVV10 was typically 35 to 45% narrower than by G₀W₀ in our tests."], "values": {"electron_mass_mₑ": 3.2, "electron_masses_by_direction_mₑ": {"at 13° from b": 1.6, "at 16° from the normal to the bc plane": 4.9, "at 2° from the normal to the ab plane": 10}, "electron_density_of_states_mass_mₑ": 3.1, "effective_density_of_conduction_states_at_300_K_per_cm3": 1.4e+20, "conduction_bottom_at": "zone-boundary point k = (−0.5, 0.5, 0.5)", "distance_to_the_next_conduction_band_eV": 0.05, "hole_mass_mₑ": 2.3, "hole_masses_by_direction_mₑ": {"at 11° from [1−11]": 1.5, "at 30° from a": 2.4, "at 12° from [111]": 5.2}, "hole_density_of_states_mass_mₑ": 2.3, "effective_density_of_valence_states_at_300_K_per_cm3": 8.8e+19, "valence_top_at": "zone-boundary point k = (−0.5, 0.5, 0.5)", "distance_to_the_next_valence_band_eV": 0.19}, "structure": {"cell": {"a": 4.903, "b": 9.23, "c": 9.316, "alpha": 99.86, "beta": 99.1, "gamma": 99.57}, "sites": [["C", "2i", 0.0119, 0.0739, 0.4911], ["C", "2i", 0.0184, 0.4264, 0.9962], ["C", "2i", 0.1483, 0.6278, 0.9077], ["C", "2i", 0.1622, 0.8672, 0.4175], ["H", "2i", 0.2561, 0.1974, 0.3627], ["H", "2i", 0.2714, 0.3013, 0.8738], ["H", "2i", 0.2411, 0.0536, 0.8967], ["H", "2i", 0.2504, 0.4523, 0.4013], ["H", "2i", 0.4614, 0.0895, 0.7978], ["H", "2i", 0.4631, 0.4159, 0.2985], ["O", "2i", 0.0609, 0.8616, 0.9344], ["O", "2i", 0.1004, 0.6323, 0.4595], ["O", "2i", 0.3219, 0.3712, 0.3487], ["O", "2i", 0.337, 0.7999, 0.7833], ["O", "2i", 0.3584, 0.1352, 0.8682], ["O", "2i", 0.3958, 0.6926, 0.3178], ["N", "2i", 0.1868, 0.7718, 0.8719], ["N", "2i", 0.1878, 0.0956, 0.3948], ["N", "2i", 0.1948, 0.4002, 0.9005], ["N", "2i", 0.2249, 0.7219, 0.3959], ["N", "2i", 0.2749, 0.5223, 0.8468], ["N", "2i", 0.2802, 0.971, 0.35]], "relaxed_in": "r²SCAN+rVV10", "starting_structure": "a measured one from the Crystallography Open Database"}, "ground_state": {"method": "r²SCAN+rVV10", "program": "dft", "energy_above_hull_meV_per_atom": 493, "magnetic_order": "none"}, "notes_on_the_results": {"notes": ["The remaining notes are on the crystal's structure and ground state.", "Its volume ends 10% smaller than in the measured structure from which it began. The calculation leaves out thermal and zero-point expansion."]}, "run_times": {"this_property": ["r²SCAN+rVV10 single point with band energies, 5 runs (44 atoms, 24 k-points): from 14 s (bands at 74 k-points) to 47 s (bands at 320 k-points) on 16 vCPUs (AMD EPYC), summing to 2.8 min.", "BoltzTraP2, band interpolation and Boltzmann transport (44 atoms, 5 bands, 587 irreducible k-points): 7 s on 4 vCPUs (AMD EPYC).", "Together these used 45 vCPU-minutes."]}}